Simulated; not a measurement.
{"property": "adsorption energy beyond DFT", "adsorbate": "GaMe3", "adsorbate_name": "trimethylgallium", "adsorbate_formula": "C3H9Ga", "surface": "α-cristobalite SiO₂(101) with 4.9 single silanols per nm²", "series": ["Adsorption of compounds of Ga on α-cristobalite SiO₂(101) with 4.9 single silanols per nm², changing the ligands", "Adsorption of the compounds MMe3 on α-cristobalite SiO₂(101) with 4.9 single silanols per nm², changing the central atom M", "Adsorption of GaMe3 on hydroxylated crystalline oxides, changing the oxide", "Adsorption of GaMe3 on hydroxylated SiO₂, changing its form and face", "Adsorption of GaMe3 on the metals, nitrides and oxides that meet in selective deposition, changing the surface", "Adsorption of GaMe3 on α-cristobalite SiO₂(101), changing how the surface is ended"], "definition": "The energy of the slab with one adsorbate, less those of the relaxed clean slab and the free adsorbate, so that a negative one means binding. It has no zero-point, thermal or spin–orbit term.", "slab": "The slab was cut from the bulk crystal, with two sheets of tetrahedra. Its lowest layers are held at the bulk's places, and their cut bonds are capped with H. Its top was annealed with the learned potential PET-MAD-S 1.6, and r²SCAN+rVV10 then chose among several forms. Its cell has 64 O, 32 Si and 16 H, and one adsorbate on one side, which is 0.61 per nm².", "structures": "A value beyond DFT is from single points on r²SCAN+rVV10's lattice and structures, and not at its own minimum. The structure with the adsorbate is the lowest found in which it stays whole, from poses that learned potentials proposed. Its Ga is bonded to 1 O of the surface.", "methods": {"RPA": "Exact exchange and the RPA's correlation on PBEsol's orbitals, with PAW, cutoffs of 570 eV for the orbitals and 200 eV for the response, and the DFT code's own corrections for that cutoff and for the mesh. It takes the whole slab, without spin, in a cell 22 Å high, with the Γ point, and the free adsorbate in a box. rSE adds renormalised single excitations.", "CCSD(T)-corrected": "The slab's value in RPA+rSE, plus CCSD(T)'s less RPA+rSE's on the slab's atoms that lie round the adsorbate, which are cut alike from the clean slab. With H on their 16 cut bonds they make a cluster of 3 separate pieces, H14O9Si6, H4OSi and H2O. CCSD(T) is MP2, extrapolated from triple- and quadruple-zeta sets with half of the counterpoise correction, plus its difference from MP2 in the smaller set, with frozen cores, frozen natural orbitals and a tolerance of 1 meV. The sets are correlation-consistent, with diffuse functions on O, and core–valence ones on Ga, with a pseudopotential past Ni. The cluster's RPA is extrapolated like its MP2, and its functionals take the larger set.", "the functionals": "Plane-wave PAW DFT, with a dipole correction and Gaussian smearing of 0.01 eV, extrapolated to none. r²SCAN+rVV10 relaxed the slabs at a cutoff of 570 eV with the Γ point. rev-vdW-DF2, RPBE-D3, HSE06-D3 and ωB97M-V are self-consistent single points on those structures, at 510 eV (570 for ωB97M-V). D3 is the dftd3 library's, with zero damping for RPBE and Becke–Johnson damping for HSE06. The free adsorbate is in a box, at Γ, relaxed from a conformer that the learned potential OrbMol chose. The DFT code's cutoffs are the middle of a smooth edge, and its single points have its search for lower electronic states. The slab's runs have no spin, and that with the adsorbate was tested for a magnetic state."}, "known_errors": {"beyond DFT": "This sort of face and adsorbate is unchecked against measurements. Against 14 measured energies of small molecules on hydroxylated silica, CCSD(T)-corrected erred by 0.43 eV (79%) on average, nearly all by binding too strongly, which missed our marks; r²SCAN+rVV10 erred by 0.51 eV (95%) in the same cases. All but one set a powder against the best site of one patch of glass, which is a hollow or a strained Si. In tests of convergence alone, a finer mesh or a higher response cutoff moved the RPA by 0.01 eV (1%) on average. A larger cluster moved the corrected value by 0.01 eV (1%). It also keeps the difference between RPA+rSE in plane waves and in Gaussians, which was 0.02 eV (2%) on average and 0.09 eV at most.", "the functionals": "Against 14 measured energies of small molecules on hydroxylated silica, r²SCAN+rVV10 failed our check. It missed them by 0.51 eV on average (95% of their mean), mostly binding too strongly, and changes between like cases by 0.30 eV (326%). The other methods' errors in the energies were 83% in rev-vdW-DF2, 78% in RPBE-D3, 101% in HSE06-D3 and 93% in ωB97M-V. All but one of those cases set a powder against the best site of a small patch of glass, which has deep hollows and strained Si. They leave out additions across a Si–O bond, by a rule made after the first results. On quartz, the one crystal, r²SCAN+rVV10's error was 5%. None of those adsorbates had Ga. In 76 adsorptions of molecules on silicon and, less often, its oxide and nitride, mostly weak ones, the mean differences from our values corrected to CCSD(T) were 8% (0.05 eV) for r²SCAN+rVV10, 10% for rev-vdW-DF2, 12% for ωB97M-V, 15% for RPBE-D3 and 17% for HSE06-D3. In 70 random cases, two searches that were at least as thorough as this one differed by over 0.05 eV in five (by up to 1.2 eV, or about 50%), and in a sixth only one of them found a minimum with the molecule whole. So a lower structure is missed in a few per cent or more. In 25 cases, 1.3 to 2 times the area moved the energy by 0.02 eV on average (1%), and 0.19 at most. In 27 cases on nine crystalline faces, a slab half as thick again moved it by 0.01 eV on average (1%) and 0.08 at most, but on rutile TiO₂(110) the thickness moved it by up to 0.3 eV (12%)."}, "adsorption_energy_eV": {"CCSD(T)-corrected": -0.72, "RPA+rSE": -0.74, "RPA": -0.65, "r²SCAN+rVV10": -0.81, "rev-vdW-DF2": -0.64, "RPBE-D3": -0.56, "HSE06-D3": -0.83, "ωB97M-V": -0.79}, "agreement": "All the methods agree on the sign.", "by_how_much_each_binds_more_than_that_CCSD(T)_value_percent": {"RPA+rSE": 3, "RPA": -10, "r²SCAN+rVV10": 13, "rev-vdW-DF2": -11, "RPBE-D3": -22, "HSE06-D3": 15, "ωB97M-V": 10}, "parts_of_RPA+rSE_eV": {"without_correlation": -0.01, "RPA_correlation": -0.64, "single_excitations": -0.09}, "the_cluster": {"adsorption_energy_on_it_alone_eV": {"r²SCAN+rVV10": -0.52, "ωB97M-V": -0.49, "Hartree–Fock": 0.12, "MP2": -0.44, "RPA": -0.35, "RPA+rSE": -0.47, "CCSD(T)": -0.46}, "the_slab's_CCSD(T)_value_with_r²SCAN+rVV10_in_place_of_RPA+rSE_eV": -0.74, "whole_counterpoise_correction_of_extrapolated_MP2_eV": 0.013, "largest_T1_diagnostic": 0.012, "structure": {"about": "In Å, with z along the outward normal. The cluster's last 16 H are its caps.", "adsorbate": ["Ga 0.00 0.00 0.00", "C -1.28 1.50 -0.17", "H -0.76 2.32 -0.67", "H -1.61 1.85 0.81", "H -2.16 1.20 -0.75", "C -0.64 -1.82 -0.40", "H -1.29 -2.15 0.42", "H 0.17 -2.54 -0.49", "H -1.23 -1.85 -1.32", "C 1.60 0.27 1.12", "H 2.37 -0.47 0.91", "H 2.04 1.26 0.97", "H 1.35 0.19 2.18"], "cluster": ["O 1.47 1.00 -4.45", "Si -2.06 0.16 -3.90", "Si 1.68 -3.06 -3.93", "O -0.60 -0.47 -3.64", "O 1.79 -1.48 -3.60", "O -1.94 1.72 -3.53", "Si 0.95 -0.12 -3.42", "Si -2.81 3.08 -3.43", "O -1.95 -3.93 -3.39", "Si 1.06 4.78 -3.01", "Si -4.39 -1.62 -3.03", "Si -0.64 -4.81 -3.04", "O -3.12 -0.61 -2.96", "O 0.64 -3.82 -2.96", "O 1.18 0.42 -1.88", "O -2.68 3.78 -1.98", "H 2.10 0.56 -1.60", "H -2.33 3.23 -1.26", "O 4.34 0.83 -1.64", "O 0.84 4.13 -1.54", "H 4.77 0.00 -1.41", "H 1.62 3.91 -1.03", "H 1.94 1.84 -4.48", "H -2.49 -0.05 -5.31", "H 1.23 -3.26 -5.33", "H 3.04 -3.61 -3.70", "H -2.33 4.07 -4.43", "H -4.20 2.67 -3.76", "H -2.65 -3.95 -4.05", "H 1.25 3.74 -4.06", "H -0.20 5.50 -3.34", "H 2.21 5.71 -2.97", "H -4.16 -2.66 -4.07", "H -5.61 -0.85 -3.37", "H -4.71 -2.23 -1.72", "H -0.43 -5.82 -4.10", "H -0.96 -5.48 -1.75", "H 4.58 1.26 -2.47"]}}, "run_times": ["r²SCAN+rVV10 and ωB97M-V on capped clusters or the free adsorbate, in a quadruple-zeta basis, in the DFT code (51 atoms): 14 s on one H200.", "r²SCAN+rVV10 and ωB97M-V on capped clusters or the free adsorbate, in a quadruple-zeta basis, in the DFT code (13 atoms): 10 s on 16 vCPUs (AMD EPYC).", "MP2 on capped clusters or the adsorbate, in triple- and quadruple-zeta bases, in the DFT code (51 atoms): 142 s on one H200.", "MP2 on capped clusters or the adsorbate, in triple- and quadruple-zeta bases, in the DFT code (13 atoms): 11 s on 16 vCPUs (AMD EPYC).", "the RPA on PBEsol's orbitals, for capped clusters or the adsorbate, in triple- and quadruple-zeta bases, in the DFT code (51 atoms): 148 s on one H200.", "the RPA on PBEsol's orbitals, for capped clusters or the adsorbate, in triple- and quadruple-zeta bases, in the DFT code (13 atoms): 14 s on 16 vCPUs (AMD EPYC).", "CCSD(T) on capped clusters or the free adsorbate, in a triple-zeta basis, in the DFT code (51 atoms): 45 s on one H200.", "CCSD(T) on capped clusters or the free adsorbate, in a triple-zeta basis, in the DFT code (13 atoms): 20 s on 16 vCPUs (AMD EPYC).", "the RPA on PBEsol's orbitals, in the DFT code, 2 runs (112 to 125 atoms): 76 to 83 s each on one H200.", "the RPA on PBEsol's orbitals, for the free adsorbate, in the DFT code (13 atoms): 46 s on one H100."]}